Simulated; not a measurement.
{"formula": "Pd2Ag2Au7", "space_group": "Immm", "property": "orbital make-up of the electronic states", "method": {"name": "r²SCAN, with Löwdin's projections of the states", "program": "our DFT code", "known_error": "In our tests on 61 crystals, our DFT code and VASP agreed within 0.05 eV on a centre and 1 point on a share nine times in ten, but another choice of orbitals often changes a share by 10 to 60% of itself, and typically moves a centre by 0.1 eV, or by 0.3 for an early metal's d and 0.7 for a metal's p."}, "notes": ["Our DFT code projects the states on free atoms' orbitals, made orthogonal by Löwdin's method, and our own script averages over energy, so counts and shares are approximate.", "A shell's centre is the mean energy of the middle 80% of its filled states, over all its element's atoms, and its marks are the means around their 10% and 90% points. Its count includes its share of the bonds, so a formally empty shell has one too.", "Energies are from the Fermi level, and states are counted down to −12 eV. A shell may have gaps between its marks, so its centre is a mean and needn't be a level. Weight in a distant band can pull a mark far out, and the centre too.", "Densities of states are of both spins, and are converged to about 5%, except beside narrow peaks and in dips. Those at the Fermi level are averaged over about 0.1 eV, so beside a steep edge they take in its tail.", "These states are calculated without spin–orbit coupling, which would split Au 5d."], "caution": "Some of these results are doubtful; see the notes after them.", "values": {"filled_shells": {"Pd 4d": {"electrons_per_atom": 9.5, "centre_eV": -2.14, "lower_mark_eV": -4.8, "upper_mark_eV": -0.9}, "Ag 4d": {"electrons_per_atom": 9.9, "centre_eV": -4.45, "lower_mark_eV": -6.0, "upper_mark_eV": -2.5}, "Au 5d": {"electrons_per_atom": 9.8, "centre_eV": -3.98, "lower_mark_eV": -5.9, "upper_mark_eV": -1.9}}, "states_at_the_fermi_level_per_eV_per_atom": 0.31, "mean_states_per_eV_per_atom_in_ranges_from_the_fermi_level": {"−1.5 to 0 eV": 0.81, "−0.3 to 0 eV": 0.32, "0 to 0.3 eV": 0.3, "0 to 1.5 eV": 0.26}, "shares_at_the_fermi_level_percent": {"Pd 4d": 20, "Au 5d": 18, "Ag 4d": 4, "the rest": 58}, "states_at_the_fermi_level_per_eV_per_atom_of_its_element": {"Pd 4d": 0.34, "Ag 4d": 0.069, "Au 5d": 0.088}}, "structure": {"cell": {"a": 3.985, "b": 8.296, "c": 11.886}, "sites": [["Pd", "4g", 0, 0.2406, 0], ["Ag", "4i", 0, 0, 0.1732], ["Au", "2b", 0, 0.5, 0.5], ["Au", "4j", 0.5, 0, 0.3579], ["Au", "8l", 0, 0.2461, 0.3365]], "relaxed_in": "r²SCAN", "starting_structure": "a calculated one from the Alexandria database"}, "ground_state": {"method": "r²SCAN", "program": "our DFT code", "energy_above_hull_meV_per_atom": 77, "magnetic_order": "none"}, "notes_on_the_results": {"notes": ["Within 1.5 eV of the Fermi level the density of states, per eV and atom and averaged over about 0.1 eV, is highest (1.66) at −1.10 eV. It stays above half of that from −2.03 to −0.83 eV, which reaches beyond those 1.5 eV. Within 1.5 eV of the Fermi level it is lowest (0.23) at +0.75 eV.", "The rest of the states lies in shells that aren't named, such as most elements' outer s, or in no orbital, as between the atoms. At the Fermi level it is so large that the named shells are a poor description. Most metals' empty p shells aren't projected on, so their neighbours' counts and shares take in part of that weight."]}, "run_times": {"this_property": ["Our DFT code, r²SCAN single point with density of states (11 atoms, 10×10×10 k-mesh, 18×18×18 k-mesh for the density of states): 54 s on 16 vCPUs (AMD EPYC)."]}}